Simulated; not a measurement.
{"series": "ZrO2 with n Gd on cation sites and n Ta on cation sites, in a cell of 32 formula units, stress-free", "what_changes": "the number n", "about": "These values are gathered from the members' own records, and the series may have further members that aren't given here. A pair of members is compared in the methods that have both. The methods disagree on it if two put it in opposite orders, each by more than any stated margin, and it's otherwise too close to tell if one is within that margin. Signs are counted likewise. A percentage is null where the mean size is within the margin. Agreement between methods doesn't show that they're right.", "quantities": [{"quantity": "the monoclinic (P2₁/c) phase's energy over the polar phase's, in meV per formula unit", "methods_and_checks": ["DFT, from structures that the learned potential PET-MAD proposed. Each semilocal functional has its own relaxations, and any other method is a single point on those of r²SCAN+rVV10. The nearest checks against measurements follow, for r²SCAN+rVV10. The tetragonal phase's energy over the monoclinic's at 0 K, against the heats of that change in hot HfO2 and ZrO2: 28% too high on 2 values (mark 30%); the change is 98% off. This missed our marks. Whether the dopants with which one lab found a high remanent polarisation (Y, La, Sr, Ba, Nd, Sm and Er) favour polar over monoclinic HfO2, at 6.25%, more than those with a low one (Al, Ga, In, Mg, Co and Ni): 42 of 42 pairs go the right way. This met our marks. The order within either group wasn't tested. Which way HfO2's phases move with more Y, Sr, Ba, Mg or Ce, against experiment: 5 of 6 go the right way. This met our marks. The wrong one is Mg's."], "members": [{"member": "n = 0 (Zr32O64)", "r²SCAN+rVV10": -34.2, "r²SCAN": -50.4, "PBEsol": -52.7, "LDA": -39.5, "HSE06": -62.7, "RPA@r²SCAN": -39.3}, {"member": "n = 1 (Zr30GdTaO64)", "r²SCAN+rVV10": -30.3, "r²SCAN": -45.9, "PBEsol": -48.7, "LDA": -35.9, "HSE06": -57.0}, {"member": "n = 2 (Zr28Gd2Ta2O64)", "r²SCAN+rVV10": -25.8, "r²SCAN": -41.5, "PBEsol": -44.5, "LDA": -31.4, "HSE06": -52.5}, {"member": "n = 4 (Zr24Gd4Ta4O64)", "r²SCAN+rVV10": -12.2, "r²SCAN": -26.2, "PBEsol": -31.3, "LDA": -19.0, "HSE06": -35.5}], "agreement": {"margin": 2.0, "all methods": {"on_each_member's_sign": {"agree": 4, "disagree": 0}, "on_each_pair's_order": {"agree": 6, "disagree": 0}}, "r²SCAN against r²SCAN+rVV10": {"on_each_member's_sign": {"agree": 4, "disagree": 0}, "on_each_pair's_order": {"agree": 6, "disagree": 0}, "mean_difference": -15.4, "mean_absolute_difference_as_percent_of_the_mean_size": 60.0, "mean_absolute_difference_in_changes_between_members_as_percent_of_their_mean_size": 9.5}, "PBEsol against r²SCAN+rVV10": {"on_each_member's_sign": {"agree": 4, "disagree": 0}, "on_each_pair's_order": {"agree": 6, "disagree": 0}, "mean_difference": -18.7, "mean_absolute_difference_as_percent_of_the_mean_size": 72.9, "mean_absolute_difference_in_changes_between_members_as_percent_of_their_mean_size": 3.3}, "LDA against r²SCAN+rVV10": {"on_each_member's_sign": {"agree": 4, "disagree": 0}, "on_each_pair's_order": {"agree": 6, "disagree": 0}, "mean_difference": -5.82, "mean_absolute_difference_as_percent_of_the_mean_size": 22.7, "mean_absolute_difference_in_changes_between_members_as_percent_of_their_mean_size": 6.4}, "HSE06 against r²SCAN+rVV10": {"on_each_member's_sign": {"agree": 4, "disagree": 0}, "on_each_pair's_order": {"agree": 6, "disagree": 0}, "mean_difference": -26.3, "mean_absolute_difference_as_percent_of_the_mean_size": 102.6, "mean_absolute_difference_in_changes_between_members_as_percent_of_their_mean_size": 22.1}}}, {"quantity": "the tetragonal (P4₂/nmc) phase's energy over the polar phase's, in meV per formula unit", "methods_and_checks": ["DFT, from structures that the learned potential PET-MAD proposed. Each semilocal functional has its own relaxations, and any other method is a single point on those of r²SCAN+rVV10. The nearest checks against measurements follow, for r²SCAN+rVV10. The tetragonal phase's energy over the monoclinic's at 0 K, against the heats of that change in hot HfO2 and ZrO2: 28% too high on 2 values (mark 30%); the change is 98% off. This missed our marks. Whether the dopants with which one lab found a high remanent polarisation (Y, La, Sr, Ba, Nd, Sm and Er) favour polar over monoclinic HfO2, at 6.25%, more than those with a low one (Al, Ga, In, Mg, Co and Ni): 42 of 42 pairs go the right way. This met our marks. The order within either group wasn't tested. Which way HfO2's phases move with more Y, Sr, Ba, Mg or Ce, against experiment: 5 of 6 go the right way. This met our marks. The wrong one is Mg's."], "members": [{"member": "n = 0 (Zr32O64)", "r²SCAN+rVV10": 26.8, "r²SCAN": 30.4, "PBEsol": 26.0, "LDA": 10.1, "HSE06": 31.7, "RPA@r²SCAN": 24.3}, {"member": "n = 1 (Zr30GdTaO64)", "r²SCAN+rVV10": 23.5, "r²SCAN": 26.7, "PBEsol": 23.2, "LDA": 8.0, "HSE06": 28.4}, {"member": "n = 2 (Zr28Gd2Ta2O64)", "r²SCAN+rVV10": 14.1, "r²SCAN": 16.4, "PBEsol": 14.9, "LDA": 0.5, "HSE06": 18.2}, {"member": "n = 4 (Zr24Gd4Ta4O64)", "r²SCAN+rVV10": -20.3, "r²SCAN": -18.4, "PBEsol": -16.0, "LDA": -26.4, "HSE06": -17.0}], "agreement": {"margin": 2.0, "all methods": {"on_each_member's_sign": {"agree": 3, "disagree": 0, "too_close_to_tell": 1}, "on_each_pair's_order": {"agree": 6, "disagree": 0}}, "r²SCAN against r²SCAN+rVV10": {"on_each_member's_sign": {"agree": 4, "disagree": 0}, "on_each_pair's_order": {"agree": 6, "disagree": 0}, "mean_difference": 2.75, "mean_absolute_difference_as_percent_of_the_mean_size": 13.0, "mean_absolute_difference_in_changes_between_members_as_percent_of_their_mean_size": 4.0}, "PBEsol against r²SCAN+rVV10": {"on_each_member's_sign": {"agree": 4, "disagree": 0}, "on_each_pair's_order": {"agree": 6, "disagree": 0}, "mean_difference": 1.0, "mean_absolute_difference_as_percent_of_the_mean_size": 7.3, "mean_absolute_difference_in_changes_between_members_as_percent_of_their_mean_size": 10.9}, "LDA against r²SCAN+rVV10": {"on_each_member's_sign": {"agree": 3, "disagree": 0, "too_close_to_tell": 1}, "on_each_pair's_order": {"agree": 6, "disagree": 0}, "mean_difference": -13.0, "mean_absolute_difference_as_percent_of_the_mean_size": 61.3, "mean_absolute_difference_in_changes_between_members_as_percent_of_their_mean_size": 22.4}, "HSE06 against r²SCAN+rVV10": {"on_each_member's_sign": {"agree": 4, "disagree": 0}, "on_each_pair's_order": {"agree": 6, "disagree": 0}, "mean_difference": 4.3, "mean_absolute_difference_as_percent_of_the_mean_size": 20.3, "mean_absolute_difference_in_changes_between_members_as_percent_of_their_mean_size": 3.7}}}, {"quantity": "the polar phase's gap, in eV", "methods_and_checks": ["DFT, from structures that the learned potential PET-MAD proposed. Each semilocal functional has its own relaxations, and any other method is a single point on those of r²SCAN+rVV10. The gap counts a defect's level. The nearest checks against measurements follow. The HSE06 gap, against a film of Hf0.5Zr0.5O2: 6% too high on 1 value (mark 10%). This met our marks."], "members": [{"member": "n = 0 (Zr32O64)", "r²SCAN+rVV10": 4.4, "r²SCAN": 4.4, "PBEsol": 3.87, "LDA": 3.9, "HSE06": 5.52, "G₀W₀@r²SCAN": 5.76}, {"member": "n = 1 (Zr30GdTaO64)", "r²SCAN+rVV10": 4.14, "r²SCAN": 4.15, "PBEsol": 3.64, "LDA": 3.63, "HSE06": 5.25}, {"member": "n = 2 (Zr28Gd2Ta2O64)", "r²SCAN+rVV10": 4.15, "r²SCAN": 4.16, "PBEsol": 3.64, "LDA": 3.65, "HSE06": 5.27}, {"member": "n = 4 (Zr24Gd4Ta4O64)", "r²SCAN+rVV10": 4.07, "r²SCAN": 4.1, "PBEsol": 3.57, "LDA": 3.56, "HSE06": 5.19}], "agreement": {"margin": 0.03, "all methods": {"on_each_member's_sign": {"agree": 4, "disagree": 0}, "on_each_pair's_order": {"agree": 5, "disagree": 0, "too_close_to_tell": 1}}, "r²SCAN against r²SCAN+rVV10": {"on_each_member's_sign": {"agree": 4, "disagree": 0}, "on_each_pair's_order": {"agree": 5, "disagree": 0, "too_close_to_tell": 1}, "mean_difference": 0.0125, "mean_absolute_difference_as_percent_of_the_mean_size": 0.3, "mean_absolute_difference_in_changes_between_members_as_percent_of_their_mean_size": 9.0}, "PBEsol against r²SCAN+rVV10": {"on_each_member's_sign": {"agree": 4, "disagree": 0}, "on_each_pair's_order": {"agree": 5, "disagree": 0, "too_close_to_tell": 1}, "mean_difference": -0.51, "mean_absolute_difference_as_percent_of_the_mean_size": 12.2, "mean_absolute_difference_in_changes_between_members_as_percent_of_their_mean_size": 10.0}, "LDA against r²SCAN+rVV10": {"on_each_member's_sign": {"agree": 4, "disagree": 0}, "on_each_pair's_order": {"agree": 5, "disagree": 0, "too_close_to_tell": 1}, "mean_difference": -0.505, "mean_absolute_difference_as_percent_of_the_mean_size": 12.1, "mean_absolute_difference_in_changes_between_members_as_percent_of_their_mean_size": 4.0}, "HSE06 against r²SCAN+rVV10": {"on_each_member's_sign": {"agree": 4, "disagree": 0}, "on_each_pair's_order": {"agree": 5, "disagree": 0, "too_close_to_tell": 1}, "mean_difference": 1.12, "mean_absolute_difference_as_percent_of_the_mean_size": 26.7, "mean_absolute_difference_in_changes_between_members_as_percent_of_their_mean_size": 3.0}}}, {"quantity": "the barrier to uniform reversal by the tetragonal structure, in meV per formula unit", "methods_and_checks": ["DFT, from structures that the learned potential PET-MAD proposed. Each semilocal functional has its own relaxations, and any other method is a single point on those of r²SCAN+rVV10. A barrier is its top over the starting state, so it leaves out the larger climb from any lower structure on the way. Barriers have no measured values. The nearest checks against measurements follow, for r²SCAN+rVV10. The steepest slope of a uniform reversal's energy against its polarisation, on the route where it's least, against the coercive fields along c of (111) HfO2 films with Ce, Y or Zr: 7.7 times as large on 5 values (mark 50%). This missed our marks. Films switch by nuclei and moving walls."], "members": [{"member": "n = 0 (Zr32O64)", "r²SCAN+rVV10": 42.2, "r²SCAN": 40.8, "PBEsol": 41.5, "LDA": 39.0, "HSE06": 41.1, "RPA@r²SCAN": 45.6}, {"member": "n = 1 (Zr30GdTaO64)", "r²SCAN+rVV10": 38.5, "r²SCAN": 37.0, "PBEsol": 38.1, "LDA": 35.8, "HSE06": 37.4}, {"member": "n = 2 (Zr28Gd2Ta2O64)", "note": "Its own record lists a doubt. The free path reaches the same state as the route by the tetragonal structure over a lower top whose rows are also in step, so that band's barrier may be only an upper bound. The rest of the free path needn't be uniform, though.", "r²SCAN": 31.8, "PBEsol": 33.5, "LDA": 31.2, "HSE06": 32.1}, {"member": "n = 4 (Zr24Gd4Ta4O64)", "r²SCAN+rVV10": 26.3, "r²SCAN": 22.7, "PBEsol": 27.4, "LDA": 27.0, "HSE06": 23.1}]}, {"quantity": "the barrier to uniform reversal across the cation planes, in meV per formula unit", "methods_and_checks": ["DFT, from structures that the learned potential PET-MAD proposed. Each semilocal functional has its own relaxations, and any other method is a single point on those of r²SCAN+rVV10. A barrier is its top over the starting state, so it leaves out the larger climb from any lower structure on the way. Barriers have no measured values. The nearest checks against measurements follow, for r²SCAN+rVV10. The steepest slope of a uniform reversal's energy against its polarisation, on the route where it's least, against the coercive fields along c of (111) HfO2 films with Ce, Y or Zr: 7.7 times as large on 5 values (mark 50%). This missed our marks. Films switch by nuclei and moving walls."], "members": [{"member": "n = 0 (Zr32O64)", "r²SCAN+rVV10": 129.1, "r²SCAN": 142.4, "PBEsol": 134.8, "LDA": 130.7, "HSE06": 163.8, "RPA@r²SCAN": 144.0}, {"member": "n = 1 (Zr30GdTaO64)", "r²SCAN+rVV10": 128.7, "r²SCAN": 141.6, "PBEsol": 133.7, "LDA": 130.1, "HSE06": 162.6}, {"member": "n = 2 (Zr28Gd2Ta2O64)", "r²SCAN+rVV10": 123.7, "r²SCAN": 136.0, "PBEsol": 128.8, "LDA": 126.2, "HSE06": 156.7}, {"member": "n = 4 (Zr24Gd4Ta4O64)", "r²SCAN+rVV10": 116.9, "r²SCAN": 128.2, "PBEsol": 120.4, "LDA": 119.0, "HSE06": 146.4}], "agreement": {"margin": 2.0, "all methods": {"on_each_member's_sign": {"agree": 4, "disagree": 0}, "on_each_pair's_order": {"agree": 5, "disagree": 0, "too_close_to_tell": 1}}, "r²SCAN against r²SCAN+rVV10": {"on_each_member's_sign": {"agree": 4, "disagree": 0}, "on_each_pair's_order": {"agree": 5, "disagree": 0, "too_close_to_tell": 1}, "mean_difference": 12.4, "mean_absolute_difference_as_percent_of_the_mean_size": 10.0, "mean_absolute_difference_in_changes_between_members_as_percent_of_their_mean_size": 15.9}, "PBEsol against r²SCAN+rVV10": {"on_each_member's_sign": {"agree": 4, "disagree": 0}, "on_each_pair's_order": {"agree": 5, "disagree": 0, "too_close_to_tell": 1}, "mean_difference": 4.83, "mean_absolute_difference_as_percent_of_the_mean_size": 3.9, "mean_absolute_difference_in_changes_between_members_as_percent_of_their_mean_size": 16.1}, "LDA against r²SCAN+rVV10": {"on_each_member's_sign": {"agree": 4, "disagree": 0}, "on_each_pair's_order": {"agree": 5, "disagree": 0, "too_close_to_tell": 1}, "mean_difference": 1.9, "mean_absolute_difference_as_percent_of_the_mean_size": 1.5, "mean_absolute_difference_in_changes_between_members_as_percent_of_their_mean_size": 9.1}, "HSE06 against r²SCAN+rVV10": {"on_each_member's_sign": {"agree": 4, "disagree": 0}, "on_each_pair's_order": {"agree": 5, "disagree": 0, "too_close_to_tell": 1}, "mean_difference": 32.8, "mean_absolute_difference_as_percent_of_the_mean_size": 26.3, "mean_absolute_difference_in_changes_between_members_as_percent_of_their_mean_size": 39.7}}}, {"quantity": "the barrier on the lowest free path found, in meV per formula unit", "methods_and_checks": ["DFT, from structures that the learned potential PET-MAD proposed. Each semilocal functional has its own relaxations, and any other method is a single point on those of r²SCAN+rVV10. A barrier is its top over the starting state, so it leaves out the larger climb from any lower structure on the way. On a free path the rows of atoms needn't reverse in step, so its barrier depends on the cell's size. The main method is r²SCAN+rVV10. The other methods have only the saddle that is highest in the main one. Barriers have no measured values. The nearest checks against measurements follow, for r²SCAN+rVV10. The steepest slope of a uniform reversal's energy against its polarisation, on the route where it's least, against the coercive fields along c of (111) HfO2 films with Ce, Y or Zr: 7.7 times as large on 5 values (mark 50%). This missed our marks. Films switch by nuclei and moving walls."], "members": [{"member": "n = 0 (Zr32O64)", "note": "Its rows are in step at its top.", "r²SCAN+rVV10": 42.2, "r²SCAN": 40.8, "PBEsol": 41.6, "LDA": 38.3, "HSE06": 40.9}, {"member": "n = 1 (Zr30GdTaO64)", "r²SCAN+rVV10": 33.1, "r²SCAN": 32.6, "PBEsol": 32.4, "LDA": 27.7, "HSE06": 32.8}, {"member": "n = 2 (Zr28Gd2Ta2O64)", "note": "Its rows are in step at its top.", "r²SCAN+rVV10": 29.3, "r²SCAN": 27.8, "PBEsol": 29.5, "LDA": 26.5, "HSE06": 27.9}, {"member": "n = 4 (Zr24Gd4Ta4O64)", "note": "Its own record lists a doubt. On the free path HSE06 has only a point at the r²SCAN+rVV10 top, and is much lower there. Its own top may lie elsewhere on that path and be higher. The free path's top lies at 0.68 eV a cell in PET-MAD and 0.36 in r²SCAN+rVV10, where an atom has moved 0.41 Å from the path. So the search is a poor guide here, and it wasn't tested that this saddle still joins the two states.", "r²SCAN+rVV10": 11.1, "r²SCAN": 7.8, "PBEsol": 13.8, "LDA": 15.6, "HSE06": 6.1}], "agreement": {"margin": 2.0, "all methods": {"on_each_member's_sign": {"agree": 4, "disagree": 0}, "on_each_pair's_order": {"agree": 5, "disagree": 0, "too_close_to_tell": 1}}, "r²SCAN against r²SCAN+rVV10": {"on_each_member's_sign": {"agree": 4, "disagree": 0}, "on_each_pair's_order": {"agree": 6, "disagree": 0}, "mean_difference": -1.68, "mean_absolute_difference_as_percent_of_the_mean_size": 5.8, "mean_absolute_difference_in_changes_between_members_as_percent_of_their_mean_size": 8.8}, "PBEsol against r²SCAN+rVV10": {"on_each_member's_sign": {"agree": 4, "disagree": 0}, "on_each_pair's_order": {"agree": 6, "disagree": 0}, "mean_difference": 0.4, "mean_absolute_difference_as_percent_of_the_mean_size": 3.6, "mean_absolute_difference_in_changes_between_members_as_percent_of_their_mean_size": 11.3}, "LDA against r²SCAN+rVV10": {"on_each_member's_sign": {"agree": 4, "disagree": 0}, "on_each_pair's_order": {"agree": 5, "disagree": 0, "too_close_to_tell": 1}, "mean_difference": -1.9, "mean_absolute_difference_as_percent_of_the_mean_size": 14.3, "mean_absolute_difference_in_changes_between_members_as_percent_of_their_mean_size": 31.7}, "HSE06 against r²SCAN+rVV10": {"on_each_member's_sign": {"agree": 4, "disagree": 0}, "on_each_pair's_order": {"agree": 6, "disagree": 0}, "mean_difference": -2.0, "mean_absolute_difference_as_percent_of_the_mean_size": 6.9, "mean_absolute_difference_in_changes_between_members_as_percent_of_their_mean_size": 14.6}}}, {"quantity": "the polarisation that reverses by the tetragonal structure, in μC/cm²", "methods_and_checks": ["DFT, from structures that the learned potential PET-MAD proposed. Each semilocal functional has its own relaxations, and any other method is a single point on those of r²SCAN+rVV10. The nearest checks against measurements follow, for r²SCAN+rVV10. The polarisation by the tetragonal route, against spontaneous ones inferred from Y-doped HfO2 films: 12% off on 3 values (mark 20%). This met our marks. That polarisation, against √3 times the remanent one of (111) HfO2 films with Ce, Y or Zr: 2.1 times as large on 5 values (mark 20%); the changes are 46% off; 2 of 2 go the right way. This missed our marks. A remanent value counts only the part of a film that is polar and switches."], "members": [{"member": "n = 0 (Zr32O64)", "r²SCAN+rVV10": 53.7, "r²SCAN": 51.7, "PBEsol": 54.5, "LDA": 56.4}, {"member": "n = 1 (Zr30GdTaO64)", "r²SCAN+rVV10": 53.3, "r²SCAN": 51.1, "PBEsol": 54.0, "LDA": 56.1}, {"member": "n = 2 (Zr28Gd2Ta2O64)", "r²SCAN+rVV10": 52.9, "r²SCAN": 50.6, "PBEsol": 53.5, "LDA": 55.6}, {"member": "n = 4 (Zr24Gd4Ta4O64)", "r²SCAN+rVV10": 52.0, "r²SCAN": 48.9, "PBEsol": 52.7, "LDA": 55.0}], "agreement": {"margin": 0.3, "all methods": {"on_each_member's_sign": {"agree": 4, "disagree": 0}, "on_each_pair's_order": {"agree": 5, "disagree": 0, "too_close_to_tell": 1}}, "r²SCAN against r²SCAN+rVV10": {"on_each_member's_sign": {"agree": 4, "disagree": 0}, "on_each_pair's_order": {"agree": 6, "disagree": 0}, "mean_difference": -2.4, "mean_absolute_difference_as_percent_of_the_mean_size": 4.5, "mean_absolute_difference_in_changes_between_members_as_percent_of_their_mean_size": 61.8}, "PBEsol against r²SCAN+rVV10": {"on_each_member's_sign": {"agree": 4, "disagree": 0}, "on_each_pair's_order": {"agree": 6, "disagree": 0}, "mean_difference": 0.7, "mean_absolute_difference_as_percent_of_the_mean_size": 1.3, "mean_absolute_difference_in_changes_between_members_as_percent_of_their_mean_size": 10.9}, "LDA against r²SCAN+rVV10": {"on_each_member's_sign": {"agree": 4, "disagree": 0}, "on_each_pair's_order": {"agree": 5, "disagree": 0, "too_close_to_tell": 1}, "mean_difference": 2.8, "mean_absolute_difference_as_percent_of_the_mean_size": 5.3, "mean_absolute_difference_in_changes_between_members_as_percent_of_their_mean_size": 18.2}}}, {"quantity": "the polarisation that reverses across the cation planes, in μC/cm²", "methods_and_checks": ["DFT, from structures that the learned potential PET-MAD proposed. Each semilocal functional has its own relaxations, and any other method is a single point on those of r²SCAN+rVV10. The nearest checks against measurements follow, for r²SCAN+rVV10. The polarisation by the tetragonal route, against spontaneous ones inferred from Y-doped HfO2 films: 12% off on 3 values (mark 20%). This met our marks. That polarisation, against √3 times the remanent one of (111) HfO2 films with Ce, Y or Zr: 2.1 times as large on 5 values (mark 20%); the changes are 46% off; 2 of 2 go the right way. This missed our marks. A remanent value counts only the part of a film that is polar and switches."], "members": [{"member": "n = 0 (Zr32O64)", "r²SCAN+rVV10": 66.5, "r²SCAN": 67.8, "PBEsol": 66.2, "LDA": 66.1}, {"member": "n = 1 (Zr30GdTaO64)", "r²SCAN+rVV10": 66.5, "r²SCAN": 68.1, "PBEsol": 66.4, "LDA": 66.2}, {"member": "n = 2 (Zr28Gd2Ta2O64)", "r²SCAN+rVV10": 66.5, "r²SCAN": 68.1, "PBEsol": 66.4, "LDA": 66.2}, {"member": "n = 4 (Zr24Gd4Ta4O64)", "r²SCAN+rVV10": 66.8, "r²SCAN": 69.1, "PBEsol": 66.7, "LDA": 66.3}], "agreement": {"margin": 0.3, "all methods": {"on_each_member's_sign": {"agree": 4, "disagree": 0}, "on_each_pair's_order": {"agree": 0, "disagree": 0, "too_close_to_tell": 6}}, "r²SCAN against r²SCAN+rVV10": {"on_each_member's_sign": {"agree": 4, "disagree": 0}, "on_each_pair's_order": {"agree": 0, "disagree": 0, "too_close_to_tell": 6}, "mean_difference": 1.7, "mean_absolute_difference_as_percent_of_the_mean_size": 2.6, "mean_absolute_difference_in_changes_between_members_as_percent_of_their_mean_size": null}, "PBEsol against r²SCAN+rVV10": {"on_each_member's_sign": {"agree": 4, "disagree": 0}, "on_each_pair's_order": {"agree": 0, "disagree": 0, "too_close_to_tell": 6}, "mean_difference": -0.15, "mean_absolute_difference_as_percent_of_the_mean_size": 0.2, "mean_absolute_difference_in_changes_between_members_as_percent_of_their_mean_size": null}, "LDA against r²SCAN+rVV10": {"on_each_member's_sign": {"agree": 4, "disagree": 0}, "on_each_pair's_order": {"agree": 0, "disagree": 0, "too_close_to_tell": 6}, "mean_difference": -0.375, "mean_absolute_difference_as_percent_of_the_mean_size": 0.6, "mean_absolute_difference_in_changes_between_members_as_percent_of_their_mean_size": null}}}]}